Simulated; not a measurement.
{"formula": "CaLaPdSn2", "space_group": "C2/m", "property": "Mössbauer parameters", "of": {"nucleus": "119Sn"}, "method": {"name": "r²SCAN", "program": "dft", "known_error": "In our tests its isomer shifts missed 27 measured ones by 0.12 mm/s on average, and its splittings were typically a quarter off, and too large for tin(II)."}, "notes": ["The parameters are for atoms at rest. Velocities are for the γ ray of 23.87 keV. The splitting has the sign of eQVzz, for the excited level's tabulated quadrupole moment Q of −132 mb (Stone, IAEA, INDC(NDS)-0833, 2021). A site's number counts its element's sites in the structure's order.", "The isomer shift is against CaSnO₃ or SnO₂, from the density at the nucleus by a straight line that is fitted to the measured shifts of 27 sites. How well it ranks similar crystals hasn't been tested.", "Spin–orbit coupling is left out, which can move the gradients at and beside Sn. In our tests it moved some heavy elements' by next to nothing, and Bi's in Bi₂Se₃ by over half.", "Where the asymmetry is near 1, the signs and Vzz's axis say little."], "structure": {"cell": {"a": 11.242, "b": 4.754, "c": 11.4, "beta": 118.1}, "sites": [["Ca", "4i", 0.1829, 0, 0.1103], ["La", "4i", 0.0085, 0, 0.3286], ["Pd", "4i", 0.2723, 0, 0.6528], ["Sn", "4i", 0.3506, 0, 0.4411], ["Sn", "4i", 0.4813, 0, 0.1188]], "relaxed_in": "r²SCAN", "starting_structure": "a calculated one from the Open Quantum Materials Database"}, "values": {"sites": {"Sn1": {"isomer_shift_mm_per_s": 1.86, "quadrupole_splitting_mm_per_s": -1.37, "Vzz_1e21_V_per_m2": 15.0, "asymmetry": 0.81, "Vzz_axis": "at 73° to its shortest bond (to Pd)"}, "Sn2": {"isomer_shift_mm_per_s": 1.88, "quadrupole_splitting_mm_per_s": -1.14, "Vzz_1e21_V_per_m2": 12.8, "asymmetry": 0.7, "Vzz_axis": "along c (towards a neighbouring Sn)"}}, "mean_isomer_shift_mm_per_s": 1.87}, "ground_state": {"method": "r²SCAN", "program": "dft", "energy_above_hull_meV_per_atom": 0, "magnetic_order": "none"}, "notes_on_the_results": {"notes": ["By Löwdin's projections, Sn1's valence shell holds 1.38 s and 2.95 p electrons, of which the p orbital along the axis of Vzz holds 0.85 electrons, and the two across it 1.05 each on average; Sn2's valence shell holds 1.40 s and 3.23 p electrons, of which the p orbital along the axis of Vzz holds 0.89 electrons, and the two across it 1.17 each on average. These counts move charge from anions to cations, so they compare only between sites with like neighbours, and to about 0.03 electron. In our tests such counts followed large changes of a gradient, but not always those of about 10%. In a few test crystals an s electron was worth about +3.6 mm/s of shift, and a p electron −0.4."]}, "run_times": {"this_property": ["r²SCAN single point with electric field gradients, 2 runs (10 atoms): 27 s (882 k-points) and 51 s (1,701 k-points) on 16 vCPUs (AMD EPYC).", "r²SCAN single point (10 atoms, 450 k-points): 30 s on 16 vCPUs (AMD EPYC).", "Together these used 29 vCPU-minutes."]}}